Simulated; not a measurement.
{"formula": "LiV3O8", "space_group": "P2_1/m", "property": "the optical frequencies, with the atoms that move in each", "method": {"name": "lattice dynamics at Γ, starting from the crystal as relaxed in B3LYP", "program": "our DFT code", "run_in": "B3LYP", "as_run": ["Our DFT code calculated the vibrations at Γ by perturbation theory in B3LYP, for the relaxed crystal. The force constants come from a coarser k-mesh than usual, and are corrected by the change that r²SCAN shows between the two."], "in_general": "The harmonic frequencies at the zone centre of the primitive cell are calculated in the ground state's own method and magnetic order, for a metal or an insulator. They leave out the longitudinal shift, anharmonicity and the rest of the zone, so they can't show that a crystal is stable. Against 15 or more crystals' measurements, r²SCAN's and HSE06's highest frequency was typically 2 or 3% off, more if soft. Our DFT code gives the force constants, or VASP the forces on displaced atoms, from which our own scripts take them. The scripts impose the crystal's symmetry and the acoustic sum rule, and find the modes.", "caveats": ["An imaginary frequency means that in B3LYP the crystal would distort along that vibration."]}, "notes": ["Our DFT code calculated the vibrations at Γ by perturbation theory in B3LYP, for the relaxed crystal. The force constants come from a coarser k-mesh than usual, and are corrected by the change that r²SCAN shows between the two."], "caution": "Some of these results are doubtful; see the notes after them.", "values": {"lowest_optical_vibration_at_Γ_in_cm⁻¹": -104, "highest_vibration_at_Γ_without_the_longitudinal_shift_in_cm⁻¹": 1088}, "structure": {"cell": {"a": 6.867, "b": 3.56, "c": 11.893, "beta": 104.95}, "sites": [["Li", "2e", 0.1748, 0.25, 0.1803], ["V", "2e", 0.6936, 0.25, 0.0362], ["V", "2e", 0.7291, 0.25, 0.3106], ["V", "2e", 0.8752, 0.25, 0.584], ["O", "2e", 0.0502, 0.25, 0.4252], ["O", "2e", 0.1832, 0.25, 0.6754], ["O", "2e", 0.3949, 0.25, 0.9627], ["O", "2e", 0.506, 0.25, 0.2306], ["O", "2e", 0.6807, 0.25, 0.4551], ["O", "2e", 0.7736, 0.25, 0.69], ["O", "2e", 0.8174, 0.25, 0.9385], ["O", "2e", 0.8614, 0.25, 0.1702]], "relaxed_in": "B3LYP", "starting_structure": "a calculated one from the Materials Project"}, "notes_on_the_results": {"notes": ["Optical vibrations at Γ in cm⁻¹, each with the element that has the largest share of its kinetic energy: 104i (95% Li), 103i (93% Li), 61 (77% V), 68 (62% O), 69 (67% V), 72 (50% V), 92 (70% V), 100 (62% V), 129 (74% V), 131 (44% O), 141 (49% V), 161 (72% Li), 167 (42% Li), 172 (60% V), 185 (66% O), 197 (50% O), 209 (57% O), 211 (80% O), 213 (47% O), 225 (56% Li), 227 (61% O), 232 (65% Li), 252 (59% O), 252 (87% O), 255 (77% O), 259 (77% O), 261 (86% O), 265 (76% O), 268 (75% O), 273 (74% O), 278 (84% O), 288 (68% O), 290 (78% O), 294 (64% O), 300 (82% O), 307 (69% O), 315 (94% O), 321 (90% O), 325 (90% O), 330 (81% O), 334 (73% O), 390 (84% O), 395 (86% O), 439 (97% O), 443 (95% O), 454 (88% O), 464 (97% O), 485 (79% O), 490 (89% O), 494 (83% O), 512 (85% O), 524 (85% O), 551 (100% O), 571 (72% O), 604 (69% O), 606 (99% O), 630 (64% O), 640 (99% O), 726 (87% O), 738 (80% O), 747 (97% O), 835 (73% O), 856 (82% O), 988 (75% O), 1009 (75% O), 1025 (75% O), 1028 (74% O), 1070 (74% O), 1088 (73% O). In a polar crystal these are the transverse frequencies.", "An imaginary frequency means that in B3LYP the crystal would distort along that vibration. Moving the atoms along the vibration at 104i cm⁻¹ would lower the space group to P-1.", "With an imaginary vibration, no element's frequency in step with its copies is given, nor the root mean square of all."]}, "run_times": {"this_calculation": ["Our DFT code, B3LYP DFPT Γ-point phonons with their ground state (24 atoms, 18 k-points): 75 min on 16 vCPUs (Intel Xeon).", "Our DFT code, r²SCAN DFPT Γ-point phonons with their ground state, 2 runs (24 atoms): 50 s (18 k-points) and 71 s (60 k-points) on 16 vCPUs (Intel Xeon).", "Together these used 20 vCPU-hours."]}}